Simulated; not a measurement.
{"material": "amorphous Hf₅₈Sc₂₃Al₁₉ oxide", "nominal_atomic_percent": {"Al": 6.81, "Hf": 20.79, "O": 64.16, "Sc": 8.24}, "how_its_cells_were_made": "The learned potential PET-MAD-S 1.6 cooled 6 melts of about 101 atoms (starting temperature 3900 to 4500 K) at 86 to 98 K/ps, with its pressure corrected to DFT's, to 45% of their starting temperature, and then to 300 K in a few ps. VASP, in r²SCAN+rVV10 without spin, then relaxed each glass's atoms and volume at 0 K. Springs kept the hot anions from pairing. So fast a quench leaves more disorder than a real glass has, and the composition may really crystallise or unmix.", "cell": "Number 5 of 6. One cell's values scatter about the glass's.", "atoms_in_the_cell": {"Al": 7, "Hf": 21, "O": 66, "Sc": 9}, "structure": {"method": "A learned potential's quench, last relaxed in r²SCAN+rVV10 by our DFT code.", "cubic_cell_side_angstrom": 10.723, "positions_angstrom": {"Al": [[4.3, 2.58, 1.08], [7.01, 2.74, 1.83], [0.98, 9.49, 7.47], [9.43, 2.97, 3.87], [2.08, 6.53, 6.33], [8.16, 8.18, 0.09], [8.04, 2.91, 6.71]], "Hf": [[1.33, 1.34, 5.31], [1.9, 9.07, 4.17], [6.46, 8.49, 2.84], [4.56, 0.99, 3.69], [5.18, 4.86, 7.3], [2.38, 4.09, 4.26], [0.46, 6.18, 9.29], [1.47, 0.85, 1.77], [9.57, 7.9, 6.22], [2.9, 0.11, 9.35], [5.41, 1.48, 7.33], [4.63, 6.51, 4.4], [7.68, 0.33, 4.75], [10.7, 6.35, 3.55], [7.6, 5.17, 4.21], [0.41, 8.41, 0.84], [3.59, 7.55, 9.07], [2.78, 3.96, 9.3], [6.02, 10.68, 10.47], [10.37, 4.38, 1.14], [6.31, 8.43, 6.68]], "O": [[0.95, 0.15, 8.65], [9.56, 5.05, 10.14], [8.65, 3.14, 1.02], [6.23, 3.63, 0.48], [1.66, 7.57, 10.27], [2.99, 2.05, 2.24], [0.37, 2.2, 6.8], [4.48, 7.63, 2.73], [0.04, 8.22, 4.33], [4.28, 5.46, 9.08], [3.71, 0.67, 7.66], [8.08, 9.2, 5.31], [9.04, 1.25, 3.59], [9.77, 7.76, 10.06], [3.81, 5.02, 3.19], [5.68, 8.23, 4.84], [4.91, 7.25, 7.48], [6.35, 3.27, 6.71], [10.48, 10.28, 1.2], [6.69, 4.77, 8.83], [9.84, 9.58, 7.38], [9.55, 4.62, 3.05], [0.82, 7.82, 6.74], [7.5, 3.31, 3.44], [9.05, 6.43, 4.81], [8.94, 3.72, 5.46], [0.25, 2.33, 1.18], [3.09, 2.2, 4.91], [6.15, 5.59, 5.56], [3.5, 5.19, 5.83], [9.96, 6.07, 7.6], [6.36, 10.2, 7.52], [1.34, 4.96, 2.69], [1.64, 10.17, 5.91], [5.7, 1.08, 5.35], [2.9, 7.53, 5.07], [8.93, 3.52, 8.06], [2.14, 2.11, 9.79], [1.81, 7.95, 2.33], [6.67, 1.49, 8.98], [1.01, 5.38, 5.34], [4.42, 1.21, 10.67], [2.51, 9.02, 8.28], [8.18, 1.19, 6.54], [7.12, 6.85, 10.35], [3.45, 10.12, 3.21], [2.22, 10.1, 0.59], [4.07, 6.95, 0.31], [0.9, 4.09, 8.46], [5.39, 2.27, 2.46], [1.4, 5.0, 0.04], [9.25, 1.36, 9.64], [7.2, 1.11, 0.99], [4.1, 3.24, 7.9], [4.42, 9.38, 9.83], [7.86, 7.46, 7.38], [8.16, 8.48, 1.8], [6.31, 10.49, 3.42], [5.64, 9.41, 1.26], [7.73, 9.66, 9.92], [1.02, 0.23, 3.59], [2.2, 6.19, 8.09], [0.54, 2.89, 4.21], [3.73, 4.14, 0.48], [6.59, 6.33, 3.04], [10.36, 6.62, 1.62]], "Sc": [[5.64, 5.45, 10.58], [2.83, 5.74, 1.47], [3.74, 8.81, 1.31], [8.38, 10.7, 8.27], [9.21, 1.06, 0.97], [10.5, 4.25, 6.77], [0.3, 2.02, 8.83], [7.78, 3.04, 9.78], [8.23, 6.02, 8.83]]}}, "density": {"method": "The volume that VASP's r²SCAN+rVV10 gave after the learned potential's quench.", "known_error": "It was 4% from the measured density (root mean square) in 45 oxide glasses and dense films.", "g_per_cm3": 7.27}, "thermal_conductivity": {"method": "Calculated by the harmonic theory of Allen and Feldman, in r²SCAN+rVV10 without spin, by our plane-wave PAW DFT code. That relaxed the cell's atoms again at its volume, to 0.003 eV/Å, and found its force constants by perturbation theory, at 500 eV and Γ. They were interpolated to 4×4×4 wavevectors, with the long-ranged forces of the Born charges. A mode's diffusivity sums its couplings to the others by the heat flux, and we gave that sum's delta function a Gaussian's standard deviation of 1.2 meV, which is four spacings of the lower half of the modes. The modes have Bose–Einstein statistics, and the structure is frozen at every temperature. Anharmonicity, the long free paths of sound waves, any electrons' heat and a film's interfaces are left out.", "known_error": "It usually reads low, and it failed its check on films. For about 55 bulk oxide glasses at room temperature, it gave a median 0.8 of the measured value, and 0.65 to 1.1 for eight in ten. About a quarter of those were measured as diffusivities, which we multiplied by our own heat capacities. For 19 oxide and nitride films the median was 0.8 too, but that range was 0.5 to 1.6, and it predicted the changes between one laboratory's films no better than assuming none. In–Zn and In–Ga–Zn oxides read 0.45 to 0.75, and no oxide of Hf or Zr could be checked. Other temperatures are nearly unchecked, and the cold values can be much lower still, as Si₃N₄'s was at 100 K.", "cautions": ["Some of these results are doubtful; see the notes after them."], "at_300_k_w_per_m_k": 0.926, "along_x_y_and_z_at_300_k_w_per_m_k": [0.96, 0.938, 0.881], "by_temperature_w_per_m_k": {"100 K": 0.434, "150 K": 0.615, "200 K": 0.753, "250 K": 0.854, "300 K": 0.926, "400 K": 1.02, "500 K": 1.07, "600 K": 1.1}, "notes_on_the_results": {"cautions": ["In this cell, some interpolated modes away from Γ are imaginary, and are left out."]}}, "dielectric_response": {"method": "Perturbation theory in r²SCAN+rVV10 by our DFT code, on a shifted 2×2×2 mesh, with the ions' part from the harmonic modes at Γ. One soft mode can dominate that part in a cell.", "known_error": "These weren't themselves checked against measurements. In 356 oxide cells both constants were a median 2% above those of a method in VASP, whose static constant erred by about 25% against measured oxides. That one was 1.6 to 1.8 times too high for five of nine films with much La or Zr, and only 0.4 to 0.6 of the four highest measured constants, those of Nb₂O₅, SrTa₂O₆, LaLuO₃ and a bismuth borate.", "electronic_dielectric_constant": 4.11, "static_dielectric_constant": 21.7, "mean_born_charges_e": {"Al": 3.04, "Hf": 4.84, "O": -2.38, "Sc": 3.77}}, "run_times": ["r²SCAN+rVV10 relaxation, perturbation theory with a field and Allen–Feldman sums in our DFT code (103 atoms): 802 s on 16 vCPUs (AMD EPYC)."]}